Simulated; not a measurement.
{"formula": "Gd3ScO6", "space_group": "R-3", "property": "electric field gradients and quadrupole couplings", "method": {"name": "r²SCAN", "program": "dft", "known_error": "In our tests on 74 crystals, none a known magnet or with a U, 83 quadrupole couplings lay typically 10% from the measured ones, but small ones can be far off, and in four salts with nearly degenerate d orbitals Fe's Mössbauer splittings were mostly 1.6 to 3 times too large."}, "notes": ["The gradients are for atoms at rest. Vzz is the tensor's principal value of largest size. A coupling is the size of eQVzz/h, for the isotope's tabulated quadrupole moment Q (Stone, IAEA, INDC(NDS)-0833, 2021). A site's number counts its element's sites in the structure's order.", "Spin–orbit coupling is left out, which can move the gradients at and beside Gd. In our tests it moved some heavy elements' by next to nothing, and Bi's in Bi₂Se₃ by over half.", "The gradient at Gd is less sure than the known error says: in our tests on three metals, Gd's was 0.4 to 1.6 times the measured one.", "The gradients are those of the magnetic state, whose order, uneven filling of the orbitals or slight distortion can give a site a gradient or an asymmetry that the structure's symmetry forbids. Where it makes a site's atoms differ, the largest is given. An NQR line leaves out the hyperfine field of that order, which would split it.", "The remaining notes are on the crystal's structure and ground state.", "The gap in r²SCAN is typically 20 to 30% too narrow, by our tests.", "r²SCAN can choose the wrong magnetic order, or give one to a crystal that really has none."], "structure": {"cell": {"a": 9.583, "c": 11.068}, "sites": [["Gd", "18f", 0.0409, 0.267, 0.2056], ["Sc", "3a", 0, 0, 0], ["Sc", "3b", 0, 0, 0.5], ["O", "18f", 0.0276, 0.1845, 0.8814], ["O", "18f", 0.0281, 0.2074, 0.404]], "relaxed_in": "r²SCAN", "starting_structure": "a guess, made by putting other elements into another crystal's structure, and relaxing or resizing it with learned potentials"}, "values": {"sites": {"Gd": {"Vzz_1e21_V_per_m2": -14.4, "asymmetry": 0.27, "isotope": "155Gd", "quadrupole_coupling_size_MHz": 442, "highest_NQR_line_MHz": 224}, "Sc1": {"Vzz_1e21_V_per_m2": -2.07, "asymmetry": 0.0, "Vzz_axis": "along c", "isotope": "45Sc", "quadrupole_coupling_size_MHz": 11.0, "highest_NQR_line_MHz": 2.36}, "Sc2": {"Vzz_1e21_V_per_m2": 3.41, "asymmetry": 0.0, "Vzz_axis": "along c", "isotope": "45Sc", "quadrupole_coupling_size_MHz": 18.2, "highest_NQR_line_MHz": 3.89}, "O1": {"Vzz_1e21_V_per_m2": -1.09, "asymmetry": 0.46, "isotope": "17O", "quadrupole_coupling_size_MHz": 0.676, "highest_NQR_line_MHz": 0.195}, "O2": {"Vzz_1e21_V_per_m2": 0.9, "asymmetry": 0.29, "isotope": "17O", "quadrupole_coupling_size_MHz": 0.558, "highest_NQR_line_MHz": 0.165}}}, "ground_state": {"method": "r²SCAN", "program": "dft", "energy_above_hull_meV_per_atom": 0, "magnetic_order": "antiferromagnetic"}, "run_times": {"this_property": ["r²SCAN single point with electric field gradients (20 atoms, 128 k-points, spin-polarised): 69 s on 16 vCPUs (Intel Xeon)."]}}